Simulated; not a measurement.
{"formula": "K3Ac3NpO8", "space_group": "R-3m", "property": "magnetic ground state among collinear orders", "method": {"name": "r²SCAN", "program": "dft", "known_error": "On compounds of Ce, Yb and the actinides in our tests, it told rightly whether a magnet has a net moment or is an antiferromagnet in 29 of 41, and gave moments to 30 of 43 that have no magnetic order."}, "notes": ["The moments are spins alone, and a site's is that within a sphere whose radius is about 0.4 of its atom's shortest bond.", "The values with spin–orbit coupling rest on a further run, with no atom moved and the spins started along c. All the others leave it out. A small change in an actinide's spin doesn't show that the coupling matters little.", "A partly filled 5f shell has several states in r²SCAN, and a calculation can end in one that is up to 0.1 eV per atom above the lowest, with another gap and another ranking of the magnetic orders.", "The moments on neptunium are the spins alone, without the orbital moment, which opposes the spin and is usually as large or larger. The real moments on neptunium, and their order, may be quite different, or they may vanish.", "r²SCAN puts the filled 5f levels of neptunium too high and the empty ones too low, so the real gap may be much wider than r²SCAN's, as it was by 1.5 to 2 eV in our tests of three dioxides.", "With spin–orbit coupling a gap in r²SCAN is usually too narrow, so it needn't be nearer the real one than the gap without."], "caution": "Some of these results are doubtful; see the notes after them.", "structure": {"cell": {"a": 7.569, "c": 18.77}, "sites": [["K", "9d", 0.5, 0, 0.5], ["Ac", "9e", 0.5, 0, 0], ["Np", "3a", 0, 0, 0], ["O", "6c", 0, 0, 0.2679], ["O", "18h", 0.1508, 0.8492, 0.06]], "relaxed_in": "r²SCAN", "starting_structure": "a calculated one from the Alexandria database"}, "values": {"magnetic_order": "ferromagnetic", "kind_of_order_is_decided_in_this_method": false, "net_moment_μB_per_formula_unit": 3.0, "magnetisation_T": 0.11, "site_moments_μB": {"Np": 2.62}, "with_spin_orbit": {"sizes_of_spin_moments_μB": {"Np": 2.47}, "net_spin_moment_μB_per_formula_unit": 2.86}, "without_it_on_the_same_k_points": {"sizes_of_spin_moments_μB": {"Np": 2.62}, "net_spin_moment_μB_per_formula_unit": 3.0}, "list_of_orders": [{"order": "spins opposed in 2/3 of the Np–Np pairs at 7.57 Å and 1/3 at 7.63 Å", "energy_meV_per_magnetic_atom": -0.1}, {"order": "spins opposed in 2/3 of the Np–Np pairs at 7.57 Å and 2/3 at 7.63 Å", "energy_meV_per_magnetic_atom": -0.1}, {"order": "parallel spins", "energy_meV_per_magnetic_atom": 0}, {"order": "spins opposed in none of the Np–Np pairs at 7.57 Å and all at 7.63 Å", "energy_meV_per_magnetic_atom": 0.1}]}, "ground_state": {"method": "r²SCAN", "program": "dft", "energy_above_hull_meV_per_atom": 69}, "notes_on_the_results": {"notes": ["By their coarse meshes of k-points, the list's energies can be several meV off.", "The magnetic order is undecided, since the lowest states are too close to rank with confidence. One of them has opposed spins and no net moment, and the values are for another. The spins lie 7.6 Å or more apart and hardly couple, so they would be paramagnetic at all but the lowest temperatures.", "This is the lowest state found from five collinear starts. The list's distances and energies, per Np, are from rougher runs with fewer k-points, on the structure relaxed from parallel spins. With the full k-points, and relaxed only where that promised a gain, the best other state lies within 0.1 meV per Np of it. The gap depends on the order: in r²SCAN and on the same k-points, another state, with opposed spins and no net moment, has a gap that is 0.11 eV wider. The list leaves out the state without moments, which lies at +1710."]}}